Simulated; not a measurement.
{"title": "ClF₃ breaking the Si–N back bond of (*N)₂SiF₂, on amorphous Si₃N₄ with 4.3 F and 4.3 NH per nm² (after 1 HF), at site 1", "sort": "cleavage of a back bond", "process": "chemical etching, by neutral molecules or atoms in a vacuum, with no ions, light or solvent", "equation": "(*N)₂SiF₂ + ClF₃(g) → (*N)SiF₃ + *N(ClF₂)", "notation": "A star marks an atom that is bound to the rest of the solid, a dot a dangling bond, and (g) one molecule or atom in the gas.", "surface": "amorphous Si₃N₄ with 4.3 F and 4.3 NH per nm². The surface had already been through (*N)₃SiF + HF(g) → (*N)₂SiF₂ + *NH. Each earlier step gave the lowest such product that a search found, whatever its barrier. The values are those of this slab's site 1 alone, and a glass's other sites can differ widely, even with the same formula.", "molecules": ["ClF₃, chlorine trifluoride"], "series": [{"series": "A molecule breaks one of a surface atom's bonds (the proton's relay: none; the surface: amorphous Si₃N₄ with 4.3 F and 4.3 NH per nm²; the site: 1; the bond: to *N (a back bond); the atom's end groups: F₂; the atom's bonds to the solid: 2; the earlier steps: 1 × HF)", "what_changes": "the etchant", "here": "ClF₃"}, {"series": "A molecule breaks one of a surface atom's bonds (the etchant: ClF₃; the proton's relay: none; the atom's end groups: F₂; the atom's bonds to the solid: 2; the earlier steps: 1 × HF; the kind of bond: one to the solid)", "what_changes": "the surface and its site", "here": "amorphous Si₃N₄ with 4.3 F and 4.3 NH per nm²; site 1; (*N)₂SiF₂; bond to *N (a back bond)"}, {"series": "A molecule breaks one of a surface atom's bonds (the etchant: ClF₃; the proton's relay: none; the surface: amorphous Si₃N₄ with 4.3 F and 4.3 NH per nm²; the site: 1; the atom's end groups at first: F; the kind of bond: one to the solid; the earlier steps' gas: HF)", "what_changes": "the number of earlier steps on that atom", "here": "1, (*N)₂SiF₂, bond to *N (a back bond)"}], "method": {"slab": "The slab was cut from a glass that learned NEP potentials quenched from the melt, and that r²SCAN+rVV10 relaxed to zero stress. Its lower part is held, and the cut bonds there are capped with H. The learned PET-MAD-S 1.6 annealed both the glass and the slab's top, and r²SCAN+rVV10 then chose among several forms. For this record DFT relaxed all but the 39 held atoms of the slab's 97 (Si₃₁N₄₁H₁₉F₆), in a periodic cell of 10.73 by 10.87 Å at 87° (1.16 nm²) that is 25 Å high. The cell's sides and the held atoms' places were set beforehand, with our DFT code, another plane-wave PAW code.", "dft": "Plane-wave PAW DFT in VASP 6.6.1, with a cutoff of 500 eV, the Γ point alone, Gaussian smearing of 0.01 eV and a dipole correction. Each gas is one molecule in a box, at the same cutoff. The PAW datasets are VASP's Cl_h, F_GW_new, H_GW, N_GW_new and Si, whose projectors are applied in real space on slabs. Structures were converged on r²SCAN+rVV10's own forces, to 0.03 eV/Å unless a doubt says otherwise, by our optimiser, in which a learned potential only chooses the next point. Each energy is then a single point from a fresh start, with its total moment held at a whole number. Where a closed shell on a slab had orbitals that polarise easily, or a narrow gap, a start with opposed moments was tried too, and a triplet if that won, if the gap was narrow or, in r²SCAN+rVV10, if one atom had filled and empty levels close together. A molecule with a small gap was tried at other total moments. Other methods began from r²SCAN+rVV10's moments, and on a slab kept an open shell's total. The lowest state is given, and that search can miss a lower one. The values in HSE06-D3(BJ), rev-vdW-DF2 and RPBE are such single points on r²SCAN+rVV10's structures, and not those methods' own minima or saddles. RPBE has no dispersion term, so can put a state that dispersion binds, as it does a large adsorbed molecule, far too high. Short launches in RPBE start each run, seed its spins, and print the charges of r²SCAN+rVV10's orbitals, which they then hold still. Their energies and forces, of which VASP can warn, aren't used. HSE06's exact exchange is on VASP's coarser grid (PRECFOCK = Fast), which by an estimate puts about 1% of such cases off by 0.02 to 0.05 eV, or over 10% of a small value.", "search": "Paths were searched with the potential PET-MAD (PET-MAD-S 1.6, learned from r²SCAN without spin), with D3(BJ) added. From 4 choices of reacting atoms it relaxed 112 poses with the bonds half made, tried to climb from 17 of them to saddles, and drove the bonds from 10 other starts, and found 3 paths, repeats included. One of the lowest paths was then tried in DFT. Each saddle has a negative curvature in DFT, and was followed down on both sides. A lower path, or another reaction altogether, may exist. Any barrier between the gas and the path's start wasn't searched for in DFT. Beside those counts, a second search from 29 new starts, with another learned potential, offered DFT no further path. Paths that begin after some other reaction were refused. That was so for 2 of the first search's tries, so another reaction may come first. The lowest product was also sought by a second search, from new starts.", "zero_point_terms": "They are harmonic, from the vibrations of 11 atoms at and around the reacting bonds, with all the others held. DFT's are from central differences of 0.03 Å, which soften the turning of an X–H, so that a free H₂'s or HF's reads up to about 200i cm⁻¹. "}, "known_errors": ["Where 17 saddles from the same search were set against experiments, mostly for small molecules on silicon and metals, r²SCAN+rVV10's energy from the gas was off by 0.38 eV on average (70% of their mean size), and too low in 16. Against seven measured activation energies of eliminations from silanes, halodisilanes and germanes in the gas, r²SCAN+rVV10 with zero-point terms was off by 0.18 eV on average (8%), and missed our mark on the changes between like reactions (0.28 eV off, or about 100% of their mean size). On those molecules ωB97M-V (7%) and CCSD(T) (5%) met our marks. The highest step of one atom's removal didn't predict the measured activation energies of eight whole etches of Si and SiO₂, and missed our mark. Three of those, all by halogens or their atoms, had a stage for which no path to a stable product was found, and the other five were off by 0.8 eV on average (about 80%). These checks, and any counts of repeated searches, are from calculations in our DFT code, another code. The quickest 26 of 28 steps that were searched afresh in both codes had the same sort of outcome, though in one a search found only a part of the path. Their r²SCAN+rVV10 barriers and other energies differed by a mean 0.018 eV (under 2%), and by at most 0.05 eV but for two reaction energies (0.13 and 0.28 eV), whose searches probably found different products. The other 2 weren't compared.", "In a random 44 steps with a whole barrier, a harder search from another seed moved that by a mean 0.04 eV (3%), and lowered no highest saddle by over 0.05 eV, but in two it found only a barrier 0.3 or 0.5 eV (5 or 48%) higher. Of eight with a partial or stray path, it lowered one by 1.05 eV (75% of those barriers' mean). Of 11 with no barrier, it gave a saddle in one. ", "Energies are electronic ones, extrapolated to no smearing, with no zero-point, thermal or entropy terms and no spin–orbit coupling. They hold for this slab and coverage, and the slab's size wasn't varied for this case.", "A surface that earlier steps prepared may not be in its lowest form. "], "doubts": ["In this step both of the molecule's halves form new bonds. A step in which one atom is taken and the rest escapes as a radical wasn't searched, and may be easier.", "This is one patch of 1.2 nm² of one glass, whose sites differ from each other and from other patches'. Its top has tetrahedra that share an edge, which may be unusually reactive."], "reacting_bonds": {"mechanism_searched": "The reacting Si atom gains F, and the N atom from which it parts gains ClF₂.", "site_and_mechanism": "directly", "bonds_to_form": ["Si71–F100", "N70–Cl98"], "bonds_to_break": ["F100–Cl98", "Si71–N70"]}, "outcome": "One saddle was found on the path.", "values": [{"quantity": "barrier", "definition": "The energy of the saddle less that of the adsorbed complex. The path itself starts 0.29 eV above the latter, and no barrier between those two was calculated.", "eV": {"r²SCAN+rVV10": 0.88, "HSE06-D3(BJ)": 1.39, "rev-vdW-DF2": 0.77, "RPBE": 0.73}, "agreement": "The slab's 3 methods with dispersion span 0.62 eV, or 70% of r²SCAN+rVV10's value.", "zero_point_term_to_add_eV": {"r²SCAN+rVV10": -0.07}}, {"quantity": "saddle's energy from the gas", "definition": "The energy of the saddle less that of the reactants apart. It's negative where the saddle lies below the gas's level.", "eV": {"r²SCAN+rVV10": 0.22, "HSE06-D3(BJ)": 0.99, "rev-vdW-DF2": 0.12, "RPBE": 0.79}, "agreement": "The slab's 3 methods with dispersion agree on the sign, and span 0.87 eV, or 395% of r²SCAN+rVV10's value. RPBE, without dispersion, has the same sign as r²SCAN+rVV10.", "zero_point_term_to_add_eV": {"r²SCAN+rVV10": -0.05}}, {"quantity": "reverse barrier", "definition": "The energy of the saddle less that of the path's end.", "eV": {"r²SCAN+rVV10": 2.45, "HSE06-D3(BJ)": 3.01, "rev-vdW-DF2": 2.11, "RPBE": 1.98}, "agreement": "The slab's 3 methods with dispersion span 0.90 eV, or 37% of r²SCAN+rVV10's value.", "zero_point_term_to_add_eV": {"r²SCAN+rVV10": -0.09}}, {"quantity": "largest rise", "definition": "Each method's own largest rise from one state to a later one, between the reactants and the products, among the states that it calculated. In r²SCAN+rVV10 it's from the adsorbed complex to the saddle.", "eV": {"r²SCAN+rVV10": 0.88, "HSE06-D3(BJ)": 1.39, "rev-vdW-DF2": 0.77, "RPBE": 0.79}, "agreement": "The slab's 3 methods with dispersion span 0.62 eV, or 70% of r²SCAN+rVV10's value.", "zero_point_term_to_add_eV": {"r²SCAN+rVV10": -0.07}}, {"quantity": "adsorption energy", "definition": "The energy of the adsorbed complex less that of the reactants apart. It's negative where the gas binds, before it reacts. Only places near the reacting sites were searched.", "eV": {"r²SCAN+rVV10": -0.66, "HSE06-D3(BJ)": -0.41, "rev-vdW-DF2": -0.65, "RPBE": 0.06}, "agreement": "The slab's 3 methods with dispersion agree on the sign, and span 0.25 eV, or 38% of r²SCAN+rVV10's value. RPBE, without dispersion, has the opposite sign to r²SCAN+rVV10.", "zero_point_term_to_add_eV": {"r²SCAN+rVV10": 0.01}}, {"quantity": "reaction energy", "definition": "The energy of the path's end less that of the reactants apart. It's negative where the step releases energy. The product is the minimum in which this path ends, and may not be the lowest.", "eV": {"r²SCAN+rVV10": -2.22, "HSE06-D3(BJ)": -2.02, "rev-vdW-DF2": -1.99, "RPBE": -1.2}, "agreement": "The slab's 3 methods with dispersion agree on the sign, and span 0.23 eV, or 10% of r²SCAN+rVV10's value. RPBE, without dispersion, has the same sign as r²SCAN+rVV10.", "zero_point_term_to_add_eV": {"r²SCAN+rVV10": 0.04}}, {"quantity": "reaction energy to the lowest product found", "definition": "The same equation's energy, to the lowest product of a separate search over sites and conformers, which a learned potential proposed and DFT relaxed. No path to that product was calculated. This case's series take this value. Its route or site: directly. In it N66 is bonded to Cl98, Si63 and Si51; Si71 is bonded to F96, F95, F100 and N70; Cl98 is bonded to N66, F99 and F101; F100 is bonded to Si71.", "eV": {"r²SCAN+rVV10": -2.54, "HSE06-D3(BJ)": -2.33, "rev-vdW-DF2": -2.3, "RPBE": -1.49}, "agreement": "The slab's 3 methods with dispersion agree on the sign, and span 0.24 eV, or 9% of r²SCAN+rVV10's value. RPBE, without dispersion, has the same sign as r²SCAN+rVV10."}], "rate_constants": {"about": "log₁₀ of rates in s⁻¹ over one saddle at one site, by harmonic transition-state theory. Each takes its method's energies, and r²SCAN+rVV10's quantum vibrations of the atoms that the zero-point terms cover, with those under 50 cm⁻¹ raised to that. The spread is that of the methods with dispersion. It isn't the whole error, since tunnelling, other paths, anharmonic motion and the other atoms' entropy are left out. None is given where a barrier is too low for the theory, or from a molecule that the method binds by under 3kT. They haven't been checked against measurements, and aren't rates of growth or etching.", "tables": [{"of": "From the gas over the saddle. It's for a free site and an ideal gas at 1 Torr, and holds while adsorbed molecules mostly desorb again. None is given where they would mostly fill the site.", "rates": [{"celsius": 25, "log10_per_second": {"r²SCAN+rVV10": -1.9, "HSE06-D3(BJ)": -14.8, "rev-vdW-DF2": -0.2, "RPBE": -11.4}, "spread_in_decades": 14.6}, {"celsius": 250, "log10_per_second": {"r²SCAN+rVV10": 0.0, "HSE06-D3(BJ)": -7.4, "rev-vdW-DF2": 0.9, "RPBE": -5.4}, "spread_in_decades": 8.3}, {"celsius": 600, "log10_per_second": {"r²SCAN+rVV10": 1.2, "HSE06-D3(BJ)": -3.2, "rev-vdW-DF2": 1.8, "RPBE": -2.0}, "spread_in_decades": 5.0}]}, {"of": "From the adsorbed complex over the saddle. The molecule can desorb instead, so this doesn't rank gases by how readily they react.", "rates": [{"celsius": 25, "log10_per_second": {"r²SCAN+rVV10": -0.7, "HSE06-D3(BJ)": -9.4, "rev-vdW-DF2": 1.1, "RPBE": null}, "spread_in_decades": 10.5}, {"celsius": 250, "log10_per_second": {"r²SCAN+rVV10": 5.5, "HSE06-D3(BJ)": 0.5, "rev-vdW-DF2": 6.5, "RPBE": null}, "spread_in_decades": 6.0}, {"celsius": 600, "log10_per_second": {"r²SCAN+rVV10": 8.8, "HSE06-D3(BJ)": 5.8, "rev-vdW-DF2": 9.4, "RPBE": null}, "spread_in_decades": 3.6}]}, {"of": "Backwards from the path's end over the saddle.", "rates": [{"celsius": 25, "log10_per_second": {"r²SCAN+rVV10": -26.6, "HSE06-D3(BJ)": -36.1, "rev-vdW-DF2": -21.0, "RPBE": -18.8}, "spread_in_decades": 15.1}, {"celsius": 250, "log10_per_second": {"r²SCAN+rVV10": -9.1, "HSE06-D3(BJ)": -14.5, "rev-vdW-DF2": -5.9, "RPBE": -4.7}, "spread_in_decades": 8.6}, {"celsius": 600, "log10_per_second": {"r²SCAN+rVV10": 0.2, "HSE06-D3(BJ)": -3.0, "rev-vdW-DF2": 2.1, "RPBE": 2.9}, "spread_in_decades": 5.1}]}]}, "notes": ["HSE06-D3(BJ)'s values, and any that build on them, are less sure for the saddle, where r²SCAN+rVV10's gap is under 0.3 eV, since exact exchange on so few k-points can open a false gap."], "states": {"about": "All of these are r²SCAN+rVV10's, unless a key names another method. An atom's number is its place in the cell, and a bonded neighbour is any atom within about 1.3 times the sum of the covalent radii, which at a saddle can be a mere contact. Energies count from the surface before the step, with any arriving gas far away. An imaginary wavenumber is from DFT's curvature along a direction that the optimiser's model gave, so its size is roughly a lower limit. An atom's moment is that within its Voronoi cell. A slab's gap and edges are those of the whole thin slab at its k-points, surface states and underside included, so they aren't the material's own. Where a molecule has no bound empty level, its LUMO is a state of its box. The dipole is the whole cell's, and is positive where its positive end is on top. Bader's charges are from VASP's smooth valence density, in basins that critic2 found, and in tests lay up to 0.23 e from those of our DFT code (about 6% of Si's, and 10% of H's). ", "in_order": [{"state": "the surface before the step", "is": "a minimum", "lengths_Å": {"Si71–N70": 1.72}, "bonded_neighbours_Å": {"N70": "Si71 1.72, Si69 1.74, Si60 1.77", "Si71": "F95 1.58, F96 1.58, N70 1.72, N66 1.74"}, "bader_charges_e": {"N70": -2.31, "Si71": 3.19}, "gap_eV": {"r²SCAN+rVV10": 4.18, "HSE06-D3(BJ)": 5.04}, "band_edges_from_the_vacuum_eV": {"r²SCAN+rVV10": {"highest_filled": -6.28, "lowest_empty": -2.1}, "HSE06-D3(BJ)": {"highest_filled": -6.97, "lowest_empty": -1.93}}, "dipole_e_Å": -0.65}, {"state": "the arriving gas", "is": "a molecule of ClF₃", "lengths_Å": {"F100–Cl98": 1.61}, "bonded_neighbours_Å": {"Cl98": "F100 1.61, F99 1.72, F101 1.72", "F100": "Cl98 1.61"}, "bader_charges_e": {"Cl98": 1.3, "F100": -0.36}, "homo_lumo_gap_eV": {"r²SCAN+rVV10": 3.45, "HSE06-D3(BJ)": 5.15}}, {"state": "the adsorbed complex", "is": "a minimum off the path, the lowest that was found with the gas whole, which may lie at another site", "energy_eV": -0.66, "lengths_Å": {"F100–Cl98": 1.66, "Cl98–N70": 2.52, "F101–H88": 2.08}, "bonded_neighbours_Å": {"N70": "Si71 1.76, Si69 1.77, Si60 1.80", "H88": "N67 1.01", "Cl98": "F100 1.66, F99 1.73, F101 1.80", "F100": "Cl98 1.66", "F101": "Cl98 1.80"}, "bader_charges_e": {"N70": -2.19, "H88": 0.53, "Cl98": 1.19, "F100": -0.37, "F101": -0.53, "sum over the atoms from the gas": -0.2}, "gap_eV": {"r²SCAN+rVV10": 1.93, "HSE06-D3(BJ)": 2.97}, "dipole_e_Å": -0.96}, {"state": "the path's start", "is": "a minimum", "energy_eV": -0.37, "lengths_Å": {"Si71–F100": 3.47, "N70–Cl98": 3.33, "F100–Cl98": 1.6, "Si71–N70": 1.73}}, {"state": "the saddle", "is": "a saddle", "energy_eV": 0.22, "lengths_Å": {"Si71–F100": 2.5, "N70–Cl98": 3.11, "F100–Cl98": 2.11, "Si71–N70": 1.74}, "angles_deg": {"Cl98–F100–Si71": 117, "N70–Si71–F100": 74, "F100–Cl98–N70": 57, "Si71–N70–Cl98": 105}, "bonded_neighbours_Å": {"N70": "Si69 1.73, Si71 1.74, Si60 1.75", "Si71": "F95 1.57, F96 1.58, N70 1.74, N66 1.78", "Cl98": "F99 1.74, F101 1.86", "F100": "none"}, "bader_charges_e": {"N70": -2.21, "Si71": 3.21, "Cl98": 0.73, "F100": -0.44, "sum over the atoms from the gas": -0.77}, "moments_muB": {"cell": 0.0, "F100": 0.41, "Cl98": 0.39, "N34": -0.21, "N39": -0.2}, "gap_eV": {"r²SCAN+rVV10": 0.11, "HSE06-D3(BJ)": 0.43}, "dipole_e_Å": -1.71}, {"state": "the path's end", "is": "a minimum", "energy_eV": -2.22, "lengths_Å": {"Si71–F100": 1.56, "N70–Cl98": 1.64, "F100–Cl98": 3.94, "Si71–N70": 3.79}, "bonded_neighbours_Å": {"N70": "Cl98 1.64, Si69 1.74, Si60 1.80", "Si71": "F100 1.56, F95 1.57, F96 1.58, N66 1.73", "Cl98": "N70 1.64, F99 1.79, F101 1.85", "F100": "Si71 1.56"}, "bader_charges_e": {"N70": -1.51, "Si71": 3.24, "Cl98": 0.94, "F100": -0.82, "sum over the atoms from the gas": -0.95}, "gap_eV": {"r²SCAN+rVV10": 3.22, "HSE06-D3(BJ)": 4.36}, "dipole_e_Å": -0.92}]}, "structures": {"about": "Positions in Å of the reacting groups and the atoms that hold them, with the vacuum along +z. The minima and saddles are r²SCAN+rVV10's. The slab is periodic in its plane, so two bonded atoms may be printed a cell apart.", "the path's start": "Si60 4.51 10.66 12.21; N66 2.90 13.51 12.63; Si69 2.20 9.43 12.90; N70 3.23 10.74 13.44; Si71 2.82 12.34 13.91; F95 3.87 12.78 15.02; F96 1.41 12.38 14.63; Cl98 4.45 8.88 15.91; F99 3.02 8.06 16.37; F100 3.81 10.23 16.48; F101 5.85 9.82 15.46", "the saddle": "Si60 4.54 10.67 12.21; N66 2.91 13.53 12.65; Si69 2.20 9.45 12.93; N70 3.19 10.81 13.31; Si71 2.86 12.37 13.99; F95 4.01 12.87 14.94; F96 1.42 12.55 14.62; Cl98 3.93 9.02 15.75; F99 2.54 8.12 16.27; F100 2.76 10.77 15.90; F101 5.44 9.93 15.13", "the path's end": "Si60 4.55 10.63 12.21; N66 3.00 13.83 12.81; Si69 2.18 9.25 12.86; N70 3.26 10.47 13.47; Si71 3.53 14.12 14.44; F95 4.52 13.00 14.91; F96 4.40 15.44 14.46; Cl98 3.38 10.49 15.10; F99 2.07 11.69 15.23; F100 2.40 14.28 15.51; F101 4.75 9.24 15.18"}, "run_times": ["search for the lowest product with the learned potential PET-MAD and D3(BJ), 3 runs (97 to 101 atoms): 396 to 565 s each on 16 vCPUs (AMD EPYC, Intel Xeon).", "r²SCAN+rVV10 relaxation in VASP, with the learned potential PET-MAD choosing the steps, 2 runs (95 to 97 atoms): 328 to 342 s each on 16 vCPUs (AMD EPYC).", "r²SCAN+rVV10 single point in VASP, after a rough start in RPBE, 15 runs (95 to 101 atoms): 157 to 2,054 s each on 32 vCPUs (AMD EPYC, Intel Xeon).", "r²SCAN+rVV10 relaxation of a molecule in VASP, with the learned potential PET-MAD choosing the steps, 2 runs (2 to 4 atoms): 112 to 225 s each on 8 vCPUs (AMD EPYC, Intel Xeon).", "r²SCAN+rVV10 single point of a molecule in VASP, after a rough start in RPBE, 2 runs (2 to 4 atoms): 94 to 160 s each on 8 vCPUs (AMD EPYC).", "relaxations with the learned potential PET-MAD and D3(BJ) (97 atoms): 327 s on 8 vCPUs (AMD EPYC).", "search for the step's paths with the learned potential PET-MAD and D3(BJ) (101 atoms): 5,815 s on 16 vCPUs (AMD EPYC).", "starts for a second search with the learned potential PET-MAD and D3(BJ) (101 atoms): 381 s on 8 vCPUs (AMD EPYC).", "searches for saddles and their ends with a learned potential, and not DFT (101 atoms): 118 s on one shared H100.", "r²SCAN+rVV10 relaxation in VASP, with the learned potential PET-MAD choosing the steps, 7 runs (97 to 101 atoms): 165 to 618 s each on 32 vCPUs (AMD EPYC, Intel Xeon).", "r²SCAN+rVV10 search for saddles and their ends in VASP, with the learned potential PET-MAD choosing the steps, 2 runs (101 atoms): 10,035 to 29,147 s each on 32 vCPUs (Intel Xeon).", "first guesses at the step's saddles with the learned potential PET-MAD and D3(BJ) (101 atoms): 480 s on 16 vCPUs (AMD EPYC).", "relaxations with a learned potential, and not DFT (101 atoms): 18 s on one shared H100.", "checks of the proposed structures with the learned potential PET-MAD and D3(BJ) (101 atoms): 21 s on 8 vCPUs (Intel Xeon).", "rev-vdW-DF2 single point in VASP, after a rough start in RPBE, 5 runs (97 to 101 atoms): 107 to 826 s each on 16 vCPUs (AMD EPYC, Intel Xeon).", "RPBE single point in VASP, after a rough start in RPBE, 5 runs (97 to 101 atoms): 85 to 627 s each on 16 vCPUs (AMD EPYC, Intel Xeon).", "HSE06-D3(BJ) single point in VASP, after a rough start in RPBE, 5 runs (97 to 101 atoms): 155 to 2,821 s each on 32 vCPUs (AMD EPYC).", "rev-vdW-DF2 single point of a molecule in VASP, after a rough start in RPBE (4 atoms): 90 s on 8 vCPUs (AMD EPYC).", "RPBE single point of a molecule in VASP, after a rough start in RPBE (4 atoms): 54 s on 8 vCPUs (AMD EPYC).", "HSE06-D3(BJ) single point of a molecule in VASP, after a rough start in RPBE (4 atoms): 32 s on 8 vCPUs (AMD EPYC).", "r²SCAN+rVV10 force constants by finite differences in VASP, 4 runs (97 to 101 atoms): 1,908 to 11,985 s each on 32 vCPUs (AMD EPYC, Intel Xeon).", "r²SCAN+rVV10 force constants by finite differences in VASP (4 atoms): 661 s on 8 vCPUs (AMD EPYC)."]}